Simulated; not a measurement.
{"formula": "CaGe2O5", "space_group": "C2/c", "property": "surface energy and band edges", "of": {"face": "(1 1 0)", "termination": "O, with CaGeO at 1.57 Å beneath it as cut"}, "method": {"name": "r²SCAN on a slab, with HSE06 for the band edges that are marked so", "program": "dft", "known_error": "In our tests on ten faces, ionisation energies were on average 0.4 eV off in HSE06 and 0.8 in r²SCAN, and up to 1.1 and 1.7 too low (MgO), and seven faces' affinities 0.3 and 0.4 eV off on average, and up to 0.9 and 1.2; the surface energy is untested."}, "notes": ["The band edges are the crystal's own, and leave out the face's states in the gap.", "The cut isn't flat, but goes round some atoms.", "The cut breaks 16.4 Ca–O (2.39 to 2.45 Å) and 5.5 Ge–O (1.94 Å) bonds per nm², for the two new faces together.", "The slab is bare and stoichiometric. A learned potential (PET-OMat) chose its cut and starting positions, from which r²SCAN relaxed it, with its middle held. A reconstruction may have been missed.", "The remaining notes are on the crystal's structure and ground state.", "A measured crystal that otherwise matches it is reported with a distortion to a lower symmetry, which the calculated one lacks.", "The gap in r²SCAN is typically 20 to 30% too narrow, by our tests."], "values": {"surface_energy_J_per_m2": 1.08, "ionisation_energy_eV": 7.79, "electron_affinity_eV": 4.32, "ionisation_energy_hse06_eV": 8.65, "electron_affinity_hse06_eV": 4.02, "gap_at_face_eV": 2.77, "filled_surface_states_above_valence_top_eV": 0.7, "tensile_surface_stress_averaged_over_directions_N_per_m": 2.1, "outer_atoms_move_out_from_slab_middle_A": {"O": -0.4}}, "structure": {"cell": {"a": 6.558, "b": 8.786, "c": 6.887, "beta": 113.21}, "sites": [["Ca", "4e", 0, 0.3291, 0.25], ["Ge", "4a", 0, 0, 0], ["Ge", "4e", 0, 0.685, 0.25], ["O", "4e", 0, 0.0689, 0.25], ["O", "8f", 0.1055, 0.202, 0.6017], ["O", "8f", 0.1934, 0.44, 0.9267]], "relaxed_in": "r²SCAN", "starting_structure": "a calculated one from the Materials Project", "slab": {"atoms": 80, "thickness_A": 24.9, "surface_cell": {"a": 5.48, "b": 6.89, "gamma": 103.6}}}, "ground_state": {"method": "r²SCAN", "program": "dft", "energy_above_hull_meV_per_atom": 0, "magnetic_order": "none"}, "run_times": {"this_property": ["The learned potential PET-OMat, first guess at the structure, which DFT may not use (16 atoms): 11 s on 4 vCPUs (Intel Xeon).", "The learned potential PET-OMat, screening and relaxations of candidate slabs, 3 runs (at most 128 atoms): from 3.2 min (1 face) to 9.5 min (14 faces) on 16 vCPUs, summing to 17 min.", "r²SCAN relaxation in a fixed cell, 6 runs (cell with vacuum): from 18 s (48 atoms, 9 k-points, 5 steps) to 67 s (96 atoms, 6 k-points, 7 steps) on 16 vCPUs (AMD EPYC), summing to 3.5 min.", "r²SCAN single point, 9 runs (cell with vacuum): from 14 s (48 atoms, 6 k-points) to 49 s (96 atoms, 9 k-points) on 16 vCPUs (AMD EPYC), summing to 3.4 min.", "r²SCAN single point, 3 runs (16 atoms): from 9 s (81 k-points) to 11 s (72 k-points) on 4 vCPUs (AMD EPYC), summing to 30 s.", "r²SCAN single point with band energies, 3 runs (cell with vacuum): from 64 s to 2.2 min (both of those: 96 atoms, 9 k-points, bands at 16 k-points) on 16 vCPUs (AMD EPYC), summing to 5.0 min.", "r²SCAN single point with band energies, 2 runs (16 atoms, bands at 1 k-point): 7 s (30 k-points) and 8 s (45 k-points) on 4 vCPUs (AMD EPYC).", "HSE06 single point with band energies (16 atoms, 30 k-points, bands at 1 k-point): 13 s on 16 vCPUs (AMD EPYC).", "HSE06 single point, 3 runs (cell with vacuum): from 6.8 min (48 atoms, 6 k-points) to 80 min (64 atoms, 4 k-points) on 16 vCPUs (AMD EPYC), summing to 2.4 h.", "Together these used 46 vCPU-hours.", "These runs were for 3 cuts of its faces together."]}}